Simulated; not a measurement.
{"formula": "CuPtSbS3", "space_group": "P2_12_12_1", "property": "Bader charges", "method": {"name": "r²SCAN, with Bader's analysis of the density", "program": "our DFT code", "known_error": "In our tests on over 100 crystals, our DFT code's and VASP's mean charges of an element differed by 0.01 e in the median, and by about 0.3 e at most, in perchlorates, where our DFT code's match a calculation with all the electrons."}, "notes": ["Sites are numbered by element in the order of the structure's list, and are given only where an element's atoms differ by 0.05 e or more.", "A Bader charge is not an oxidation state: in a salt it's usually smaller, and in an alloy it also counts how the atoms share the space.", "Our own script averages the atoms' charges, and gives any maximum of the density on a bond between two like atoms of a non-metal or metalloid to those atoms.", "The values leave out spin–orbit coupling.", "The remaining notes are on the crystal's structure and ground state.", "r²SCAN puts Cu's and Ag's filled d levels too high, so such a compound's gap is typically 0.6 to 1.1 eV too narrow, and can close."], "values": {"mean_charges_e": {"Cu": 0.56, "Pt": 0.19, "Sb": 1.18, "S": -0.64}, "charges_of_unlike_sites_e": {"S1": -0.7, "S2": -0.68, "S3": -0.55}, "mean_basin_volumes_Å3": {"Cu": 13.2, "Pt": 19.9, "Sb": 21.9, "S": 21.2}}, "structure": {"cell": {"a": 4.917, "b": 7.646, "c": 12.597}, "sites": [["Cu", "4a", 0.024, 0.1185, 0.4392], ["Pt", "4a", 0.0076, 0.6321, 0.7491], ["Sb", "4a", 0.0691, 0.124, 0.1316], ["S", "4a", 0.2337, 0.1302, 0.9131], ["S", "4a", 0.2374, 0.6304, 0.9131], ["S", "4a", 0.2445, 0.3797, 0.7054]], "relaxed_in": "r²SCAN", "starting_structure": "a calculated one from the Open Quantum Materials Database"}, "ground_state": {"method": "r²SCAN", "program": "our DFT code", "energy_above_hull_meV_per_atom": 0, "magnetic_order": "none"}, "run_times": {"this_property": ["Our DFT code, r²SCAN single point with Bader charges (24 atoms, 96 k-points): 29 s on 16 vCPUs (AMD EPYC)."]}}